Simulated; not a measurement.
{"formula": "TiAuZn2", "space_group": "F-43m", "property": "orbital make-up of the electronic states", "method": {"name": "r²SCAN, with Löwdin's projections of the states", "program": "our DFT code", "known_error": "In our tests on 61 crystals, our DFT code and VASP agreed within 0.05 eV on a centre and 1 point on a share nine times in ten, but another choice of orbitals often changes a share by 10 to 60% of itself, and typically moves a centre by 0.1 eV, or by 0.3 for an early metal's d and 0.7 for a metal's p."}, "notes": ["Our DFT code projects the states on free atoms' orbitals, made orthogonal by Löwdin's method, and our own script averages over energy, so counts and shares are approximate.", "A shell's centre is the mean energy of the middle 80% of its filled states, over all its element's atoms, and its marks are the means around their 10% and 90% points. Its count includes its share of the bonds, so a formally empty shell has one too.", "In our tests against measurement (in arXiv:1505.05245 and arXiv:2007.11150), r²SCAN put the d states of Zn and Cd 1.6 to 3.2 eV too high.", "Energies are from the Fermi level, and states are counted down to −12 eV, or −17 for Ti 3d and Zn 3d. A shell may have gaps between its marks, so its centre is a mean and needn't be a level. Weight in a distant band can pull a mark far out, and the centre too.", "Densities of states are of both spins, and are converged to about 5%, except beside narrow peaks and in dips. Those at the Fermi level are averaged over about 0.1 eV, so beside a steep edge they take in its tail.", "The rest of the states lies in shells that aren't named, such as most elements' outer s, or in no orbital, as between the atoms. Most metals' empty p shells aren't projected on, so their neighbours' counts and shares take in part of that weight.", "These states are calculated without spin–orbit coupling, which would split Au 5d."], "values": {"filled_shells": {"Ti 3d": {"electrons_per_atom": 3.3, "centre_eV": -2.23, "lower_mark_eV": -6.4, "upper_mark_eV": -0.5}, "Au 5d": {"electrons_per_atom": 9.6, "centre_eV": -5.83, "lower_mark_eV": -7.3, "upper_mark_eV": -4.7}, "Zn 3d": {"electrons_per_atom": 10.0, "centre_eV": -8.01, "lower_mark_eV": -8.4, "upper_mark_eV": -7.3}}, "states_at_the_fermi_level_per_eV_per_atom": 0.47, "mean_states_per_eV_per_atom_in_ranges_from_the_fermi_level": {"−1.5 to 0 eV": 0.4, "−0.3 to 0 eV": 0.34, "0 to 0.3 eV": 0.55, "0 to 1.5 eV": 0.95}, "shares_at_the_fermi_level_percent": {"Ti 3d": 67, "Au 5d": 7, "Zn 3d": 1, "the rest": 25}, "states_at_the_fermi_level_per_eV_per_atom_of_its_element": {"Ti 3d": 1.26, "Au 5d": 0.13, "Zn 3d": 0.008}}, "structure": {"cell": {"a": 6.261}, "sites": [["Ti", "4a", 0, 0, 0], ["Au", "4c", 0.25, 0.25, 0.25], ["Zn", "4b", 0.5, 0.5, 0.5], ["Zn", "4d", 0.75, 0.75, 0.75]], "relaxed_in": "r²SCAN", "starting_structure": "a calculated one from the Open Quantum Materials Database"}, "ground_state": {"method": "r²SCAN", "program": "our DFT code", "energy_above_hull_meV_per_atom": 46, "magnetic_order": "none"}, "notes_on_the_results": {"notes": ["Within 1.5 eV of the Fermi level the density of states, per eV and atom and averaged over about 0.1 eV, is highest (2.56) at +0.65 eV. It stays above half of that from +0.48 to +0.78 eV. Within 1.5 eV of the Fermi level it is lowest (0.18) at −0.60 eV."]}, "run_times": {"this_property": ["Our DFT code, r²SCAN single point with density of states (4 atoms, 10×10×10 k-mesh, 18×18×18 k-mesh for the density of states): 20 s on 4 vCPUs (AMD EPYC)."]}}